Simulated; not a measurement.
{"formula": "Ta2Pt3S8", "space_group": "Pbam", "property": "phonon spectrum", "method": {"name": "harmonic phonons by finite displacements in r²SCAN", "program": "The DFT code for the forces and phonopy 4.13 for the interpolation, with our own scripts for the force constants and sums", "known_error": "In our tests of r²SCAN on insulators without moments, the highest optical frequency at Γ, without any longitudinal shift, was typically 1.3% from the measured one (91 crystals) and the entropy at 298 K 1.2% (62), with nine in ten within about 6 and 4%, but one soft polar mode was 30% too low."}, "notes": ["The force constants are from frozen waves at 10 distinct wavevectors, on a superlattice that is at least 13 Å across.", "The LO–TO splitting is from Born charges and ε∞ found by perturbation theory with r²SCAN.", "The sums over the modes are given whether or not the crystal survives to each temperature, and leave out anharmonicity and thermal expansion.", "An instability between the calculated wavevectors could be missed, as could a weak one to a uniform strain.", "The Debye temperature is that of a Debye spectrum with the same mean frequency, and can lie far from the usual one, which rests on the sound waves.", "The dispersion's lines are in the reciprocal axes of the conventional cell, and run from Γ up to the wave that doubles the primitive cell. A point with * is interpolated, which is least sure for the lowest branches, and can make a real mode imaginary. At ζ = 0 the longitudinal modes have their shift for that direction.", "Wavevectors q are in the reciprocal axes of the conventional cell.", "The values leave out spin–orbit coupling."], "values": {"has_imaginary_modes": false, "highest_frequency_cm-1": 408, "optical_frequencies_at_gamma_cm-1": [21, 32, 36, 37, 51, 51, 59, 61, 61, 67, 67, 73, 82, 92, 93, 94, 98, 105, 108, 117, 117, 127, 130, 158, 158, 160, 162, 238, 241, 248, 248, 249, 251, 252, 253, 280, 280, 282, 282, 283, 285, 294, 295, 308, 311, 314, 314, 314, 315, 315, 317, 322, 322, 322, 323, 329, 333, 337, 342, 343, 344, 345, 349, 368, 372, 373, 377, 392, 392, 395, 395, 398, 400, 404, 408], "frequencies_at_zone_boundary_cm-1": {"q = (0, 1/2, 0)": [14, 14, 20, 20, 36, 36, 37, 37, 52, 52, 60, 60, 70, 70, 81, 81, 92, 92, 96, 96, 101, 101, 123, 123, 126, 126, 158, 158, 161, 161, 239, 239, 248, 248, 250, 250, 253, 253, 280, 280, 282, 282, 284, 284, 294, 294, 311, 311, 314, 314, 314, 314, 316, 316, 322, 322, 323, 323, 331, 331, 340, 340, 344, 344, 347, 347, 371, 371, 375, 375, 392, 392, 395, 395, 398, 398, 406, 406], "q = (1/2, 1/2, 0)": [22, 22, 25, 25, 30, 30, 44, 44, 49, 49, 60, 60, 72, 72, 73, 73, 93, 93, 96, 96, 106, 106, 121, 121, 125, 125, 159, 159, 161, 161, 239, 239, 248, 248, 249, 249, 253, 253, 280, 280, 283, 283, 284, 284, 294, 294, 311, 311, 314, 314, 314, 314, 314, 314, 322, 322, 322, 322, 331, 331, 340, 340, 344, 344, 347, 347, 370, 370, 375, 375, 394, 394, 396, 396, 399, 399, 406, 406], "q = (1/2, 0, 0)": [23, 23, 31, 31, 31, 31, 40, 40, 49, 49, 60, 60, 62, 62, 83, 83, 92, 92, 96, 96, 105, 105, 121, 121, 126, 126, 158, 158, 162, 162, 239, 239, 247, 247, 250, 250, 253, 253, 280, 280, 283, 283, 284, 284, 294, 294, 310, 310, 314, 314, 314, 314, 315, 315, 322, 322, 322, 322, 331, 331, 339, 339, 344, 344, 348, 348, 369, 369, 375, 375, 393, 393, 396, 396, 399, 399, 406, 406], "q = (0, 0, 1/2)": [70, 72, 81, 82, 89, 95, 99, 103, 107, 109, 110, 110, 111, 112, 114, 114, 118, 118, 119, 121, 122, 122, 158, 163, 164, 166, 176, 177, 177, 178, 245, 246, 248, 250, 252, 253, 253, 255, 288, 289, 291, 293, 295, 296, 298, 300, 304, 314, 314, 314, 317, 323, 323, 325, 325, 328, 330, 332, 339, 339, 341, 343, 344, 344, 346, 347, 351, 353, 356, 357, 374, 377, 381, 381, 386, 392, 400, 403], "q = (1/2, 0, 1/2)": [71, 71, 82, 82, 92, 92, 105, 105, 106, 106, 107, 107, 110, 110, 118, 118, 118, 118, 119, 119, 120, 120, 160, 160, 165, 165, 177, 177, 177, 177, 247, 247, 248, 248, 253, 253, 253, 253, 289, 289, 292, 292, 296, 296, 298, 298, 310, 310, 315, 315, 319, 319, 324, 324, 325, 325, 332, 332, 341, 341, 341, 341, 342, 342, 346, 346, 354, 354, 355, 355, 378, 378, 379, 379, 389, 389, 401, 401], "q = (0, 1/2, 1/2)": [71, 71, 82, 82, 91, 91, 101, 101, 109, 109, 110, 110, 111, 111, 114, 114, 118, 118, 121, 121, 122, 122, 160, 160, 165, 165, 177, 177, 177, 177, 246, 246, 249, 249, 253, 253, 254, 254, 288, 288, 292, 292, 296, 296, 299, 299, 308, 308, 315, 315, 320, 320, 325, 325, 326, 326, 331, 331, 339, 339, 342, 342, 343, 343, 346, 346, 352, 352, 357, 357, 375, 375, 381, 381, 389, 389, 401, 401], "q = (1/2, 1/2, 1/2)": [71, 71, 82, 82, 92, 92, 105, 105, 106, 106, 108, 108, 109, 109, 118, 118, 118, 118, 118, 118, 120, 120, 161, 161, 165, 165, 177, 177, 177, 177, 247, 247, 248, 248, 252, 252, 254, 254, 288, 288, 292, 292, 296, 296, 299, 299, 310, 310, 315, 315, 319, 319, 323, 323, 327, 327, 332, 332, 341, 341, 341, 341, 342, 342, 346, 346, 353, 353, 355, 355, 378, 378, 378, 378, 389, 389, 401, 401]}, "dispersion_cm-1": {"(ζ, 0, 0)": {"ζ = 0": [0, 0, 0, 21, 32, 36, 37, 51, 51, 59, 61, 61, 67, 68, 73, 82, 92, 93, 94, 98, 105, 108, 117, 118, 127, 131, 158, 158, 160, 165, 238, 241, 248, 248, 249, 251, 252, 253, 280, 280, 282, 282, 283, 285, 294, 295, 308, 311, 314, 314, 314, 315, 315, 317, 322, 322, 322, 323, 329, 333, 337, 342, 343, 345, 345, 349, 368, 372, 373, 377, 392, 394, 395, 395, 398, 400, 404, 408], "ζ = 1/4*": [12, 17, 18, 24, 31, 36, 38, 47, 52, 55, 57, 60, 61, 70, 78, 83, 92, 93, 95, 98, 105, 107, 119, 119, 126, 129, 157, 159, 160, 164, 238, 240, 247, 247, 250, 251, 252, 253, 280, 280, 282, 283, 283, 284, 294, 295, 308, 312, 313, 314, 314, 315, 315, 316, 322, 322, 322, 323, 330, 332, 338, 341, 344, 344, 347, 349, 369, 371, 374, 376, 393, 394, 395, 396, 398, 400, 405, 408], "ζ = 1/2": [23, 23, 31, 31, 31, 31, 40, 40, 49, 49, 60, 60, 62, 62, 83, 83, 92, 92, 96, 96, 105, 105, 121, 121, 126, 126, 158, 158, 162, 162, 239, 239, 247, 247, 250, 250, 253, 253, 280, 280, 283, 283, 284, 284, 294, 294, 310, 310, 314, 314, 314, 314, 315, 315, 322, 322, 322, 322, 331, 331, 339, 339, 344, 344, 348, 348, 369, 369, 375, 375, 393, 393, 396, 396, 399, 399, 406, 406]}, "(0, ζ, 0)": {"ζ = 0": [0, 0, 0, 21, 32, 36, 37, 51, 51, 59, 61, 61, 67, 67, 73, 82, 92, 93, 94, 98, 105, 108, 117, 117, 127, 130, 158, 160, 160, 162, 238, 241, 248, 248, 249, 251, 252, 253, 280, 280, 282, 283, 283, 285, 294, 295, 310, 311, 314, 314, 314, 315, 315, 317, 322, 322, 322, 323, 331, 333, 337, 342, 343, 345, 345, 349, 368, 372, 374, 377, 392, 392, 395, 395, 398, 401, 404, 408], "ζ = 1/4*": [7, 12, 15, 19, 32, 36, 37, 45, 52, 56, 60, 60, 68, 70, 75, 82, 92, 93, 95, 98, 102, 104, 119, 121, 126, 129, 158, 159, 161, 162, 238, 240, 248, 248, 249, 251, 253, 253, 280, 280, 282, 283, 284, 284, 294, 295, 310, 311, 314, 314, 314, 315, 315, 317, 322, 322, 322, 323, 331, 332, 338, 342, 344, 344, 346, 348, 369, 372, 374, 377, 392, 392, 395, 395, 398, 400, 405, 408], "ζ = 1/2": [14, 14, 20, 20, 36, 36, 37, 37, 52, 52, 60, 60, 70, 70, 81, 81, 92, 92, 96, 96, 101, 101, 123, 123, 126, 126, 158, 158, 161, 161, 239, 239, 248, 248, 250, 250, 253, 253, 280, 280, 282, 282, 284, 284, 294, 294, 311, 311, 314, 314, 314, 314, 316, 316, 322, 322, 323, 323, 331, 331, 340, 340, 344, 344, 347, 347, 371, 371, 375, 375, 392, 392, 395, 395, 398, 398, 406, 406]}, "(0, 0, ζ)": {"ζ = 0": [0, 0, 0, 21, 32, 36, 37, 51, 51, 59, 61, 64, 67, 67, 73, 82, 92, 93, 94, 105, 105, 108, 117, 117, 127, 130, 158, 158, 160, 162, 238, 241, 248, 248, 249, 251, 253, 253, 280, 280, 282, 282, 283, 285, 294, 304, 308, 311, 314, 314, 314, 315, 315, 317, 322, 322, 322, 327, 329, 333, 337, 342, 343, 345, 345, 349, 368, 372, 373, 377, 392, 392, 395, 395, 398, 400, 404, 408], "ζ = 1/4*": [48, 49, 59, 60, 64, 65, 69, 71, 78, 83, 86, 90, 103, 103, 109, 112, 116, 117, 118, 118, 125, 127, 138, 140, 143, 145, 146, 147, 148, 151, 249, 250, 251, 252, 258, 261, 263, 265, 268, 271, 278, 279, 294, 297, 299, 301, 302, 302, 309, 312, 320, 320, 325, 325, 328, 328, 328, 333, 335, 336, 338, 338, 340, 341, 343, 347, 353, 358, 360, 362, 387, 390, 391, 393, 393, 394, 402, 404], "ζ = 1/2": [70, 72, 81, 82, 89, 95, 99, 103, 107, 109, 110, 110, 111, 112, 114, 114, 118, 118, 119, 121, 122, 122, 158, 163, 164, 166, 176, 177, 177, 178, 245, 246, 248, 250, 252, 253, 253, 255, 288, 289, 291, 293, 295, 296, 298, 300, 304, 314, 314, 314, 317, 323, 323, 325, 325, 328, 330, 332, 339, 339, 341, 343, 344, 344, 346, 347, 351, 353, 356, 357, 374, 377, 381, 381, 386, 392, 400, 403]}}, "density_of_states": {"bin_width_cm-1": 25, "percent_of_modes": [1, 3, 7, 6, 11, 5, 5, 1, 0, 4, 7, 8, 12, 15, 5, 8, 3]}, "mean_frequency_cm-1": 238, "mean_frequency_by_element_cm-1": {"Pt": 128, "Ta": 150, "S": 301}, "debye_temperature_of_the_mean_frequency_K": 457, "widest_gap_cm-1": 60, "branch_groups": [{"branches": 30, "range_cm-1": [0, 178], "kinetic_energy_percent": {"Pt": 52, "Ta": 33, "S": 15}}, {"branches": 48, "range_cm-1": [238, 408], "kinetic_energy_percent": {"S": 90}}], "zero_point_energy_meV_per_atom": 44.3, "vibrational_free_energy_meV_per_atom": {"50 K": 44, "100 K": 41, "200 K": 26, "298 K": 2, "600 K": -111, "1000 K": -321}, "vibrational_entropy_J_per_K_mol_atoms": {"50 K": 3.0, "100 K": 8.5, "200 K": 19.2, "298 K": 27.4, "600 K": 43.7, "1000 K": 56.2}, "isochoric_heat_capacity_J_per_K_mol_atoms": {"50 K": 5.2, "100 K": 11.3, "200 K": 19.1, "298 K": 21.9, "600 K": 24.1, "1000 K": 24.6}, "isochoric_specific_heat_at_298_K_J_per_g_K": 0.237, "mean_on_site_force_constant_N_per_m": {"Pt": 268, "Ta": 316, "S": 184}, "rms_displacement_along_one_axis_at_298_K_Å": {"Pt": 0.085, "Ta": 0.078, "S": 0.089}, "rms_displacement_along_one_axis_at_0_K_Å": {"Pt": 0.031, "Ta": 0.03, "S": 0.046}, "rms_displacement_by_axis_at_298_K_Å": {"Pt": {"a": 0.086, "b": 0.086, "c": 0.083}, "Ta": {"a": 0.079, "b": 0.081, "c": 0.072}, "S": {"a": 0.092, "b": 0.09, "c": 0.086}}}, "structure": {"cell": {"a": 10.618, "b": 14.634, "c": 3.46}, "sites": [["Pt", "2a", 0, 0, 0], ["Pt", "4g", 0.1416, 0.2751, 0], ["Ta", "4h", 0.199, 0.8761, 0.5], ["S", "4g", 0.0321, 0.8427, 0], ["S", "4g", 0.2204, 0.9982, 0], ["S", "4h", 0.0703, 0.372, 0.5], ["S", "4h", 0.2362, 0.7107, 0.5]], "relaxed_in": "r²SCAN", "starting_structure": "a calculated one from the Materials Project"}, "ground_state": {"method": "r²SCAN", "program": "dft", "energy_above_hull_meV_per_atom": 0, "magnetic_order": "none"}, "notes_on_the_results": {"notes": ["The optical frequencies at Γ are without the shift of the longitudinal modes, which takes none above the highest.", "The zone's boundary is listed only where a wave doubles the cell. The softest mode there has 45% of its kinetic energy on Pt, 33% on Ta and 22% on S, and moves the atoms mostly along c.", "The remaining notes are on the crystal's structure and ground state.", "At its size, the gap in r²SCAN is typically 20 to 40% too narrow, by our tests, and can be under half the real one."]}, "run_times": {"this_property": ["r²SCAN single point, 155 runs: from 19 s (26 atoms, 96 k-points) to 8.2 min (104 atoms, 24 k-points) on 16 vCPUs, summing to 5.1 h.", "r²SCAN DFPT permittivity and Born charges with their ground state (26 atoms, 60 k-points, 300-point k-mesh for the density and further k-points of its own for the field's response): 4.8 min on 16 vCPUs (AMD EPYC).", "phonopy, phonon spectrum and thermal properties from given force constants (26 atoms): 4 s on 4 vCPUs (AMD EPYC).", "phonopy, phonon density of states from given force constants (26 atoms): 2 s on 4 vCPUs (AMD EPYC).", "phonopy, phonon dispersion from given force constants (26 atoms): 2 s on 4 vCPUs (AMD EPYC).", "Together these used 84 vCPU-hours."]}}